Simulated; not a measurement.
{"formula": "Mg3CuAg2In3", "space_group": "P-62m", "property": "Bader charges", "method": {"name": "r²SCAN, with Bader's analysis of the density", "program": "our DFT code", "known_error": "In our tests on over 100 crystals, our DFT code's and VASP's mean charges of an element differed by 0.01 e in the median, and by about 0.3 e at most, in perchlorates, where our DFT code's match a calculation with all the electrons."}, "notes": ["A Bader charge is not an oxidation state: in a salt it's usually smaller, and in an alloy it also counts how the atoms share the space.", "Our own script averages the atoms' charges, and gives any maximum of the density on a bond between two like atoms of a non-metal or metalloid to those atoms.", "Electrons between the atoms, as in an electride, count as an atom's unless the density has a maximum there."], "values": {"mean_charges_e": {"Mg": 1.55, "Cu": -0.74, "Ag": -1.32, "In": -0.42}, "mean_basin_volumes_Å3": {"Mg": 6.8, "Cu": 18.5, "Ag": 28.9, "In": 26.2}}, "structure": {"cell": {"a": 7.806, "c": 3.324}, "sites": [["Mg", "3f", 0.3782, 0, 0], ["Cu", "1a", 0, 0, 0], ["Ag", "2d", "1/3", "2/3", 0.5], ["In", "3g", 0.7257, 0, 0.5]], "relaxed_in": "r²SCAN", "starting_structure": "a calculated one from the Alexandria database"}, "ground_state": {"method": "r²SCAN", "program": "our DFT code", "energy_above_hull_meV_per_atom": 0, "magnetic_order": "none"}, "run_times": {"this_property": ["Our DFT code, r²SCAN single point with Bader charges (9 atoms, 735 k-points): 38 s on 4 vCPUs (AMD EPYC)."]}}